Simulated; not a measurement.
{"formula": "NaSrInCl6", "space_group": "P-31c", "property": "refractive index and optical absorption", "method": {"name": "r²SCAN+rVV10 by independent particles, moved to HSE06's gap, without excitons, local fields, phonons or spin–orbit coupling", "program": "dft", "known_error": "In our tests on 54 crystals with direct gaps over 1.2 eV, it missed the refractive index measured below the gap by 3% on average, while Abbe numbers were about a quarter too high, and absorption near the edge was often only half the measured."}, "notes": ["The onsets rest on HSE06's gap, which is too narrow in such halides, and leave out excitons, which lower a real edge and so take back part of that error. In our tests on five, that gap lay from 1.5 eV under the measured edge of absorption to 0.3 above it.", "The remaining notes are on the crystal's structure and ground state.", "The gap of a halide in r²SCAN+rVV10 is typically 25 to 35% too narrow, by our tests."], "structure": {"cell": {"a": 6.958, "c": 11.697}, "sites": [["Na", "2b", 0, 0, 0], ["Sr", "2c", "1/3", "2/3", 0.25], ["In", "2d", "2/3", "1/3", 0.25], ["Cl", "12i", 0.039, 0.3658, 0.6254]], "relaxed_in": "r²SCAN+rVV10", "starting_structure": "a calculated one from the Alexandria database"}, "values": {"refractive_index_at_long_wavelengths": 1.71, "electronic_permittivity": 2.91, "refractive_index_at_589_nm": 1.73, "refractive_index_at_589_nm_by_polarisation": {"across c": 1.74, "along c": 1.72}, "birefringence_at_long_wavelengths": 0.016, "birefringence_at_589_nm": 0.017, "abbe_number": 39, "onset_of_direct_absorption_at_1_per_μm_eV": 5.01, "onset_above_band_gap_eV": 0.06, "onset_of_direct_absorption_at_10_per_μm_eV": 5.41, "direct_absorption_at_589_nm_per_μm": 0, "efficiency_of_an_ideal_solar_cell_0.5_μm_thick_by_direct_absorption_percent": 0.0}, "ground_state": {"method": "r²SCAN+rVV10", "program": "dft", "energy_above_hull_meV_per_atom": 37, "magnetic_order": "none"}, "notes_on_the_results": {"notes": ["Every transition is moved up by 0.82 eV, which makes the least direct gap 4.95 eV, as in HSE06. That is also its band gap.", "The transition across r²SCAN+rVV10's least direct gap, at Γ, is weak: its Kane energy 2|p|²/m is 0.96 eV, as a mean over polarisations (0.00 across c and 2.9 along c). The first transition at that point whose mean Kane energy is 1 eV or more lies 0.41 eV higher.", "Some polarisation reaches 1 per μm at 4.96 eV, and at 5.31 eV all of them do, a spread of 0.35 eV. By axis, it is first reached at 5.31 eV across c and 4.96 eV along c.", "Up to 12 eV, the mean ε₂, smoothed by 0.1 eV, has peaks of 1.5 at 6.2 eV, 4.4 at 7.8 eV, 5.3 at 9.5 eV and 3.6 at 11.2 eV."]}, "run_times": {"this_property": ["HSE06 single point with band energies (18 atoms, 12 k-points, bands at 3 k-points): 50 s on 16 vCPUs (Intel Xeon).", "r²SCAN+rVV10 single point with independent-particle optics (18 atoms, 48 k-points, 172 bands, k·p interpolation between the k-points): 1.8 min on 4 vCPUs (Intel Xeon).", "r²SCAN+rVV10 single point with independent-particle optics (18 atoms, 48 k-points, 1 k-point for the optics, 54 empty bands): 45 s on 4 vCPUs (Intel Xeon).", "Together these used 23 vCPU-minutes."]}}